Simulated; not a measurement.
{"series": "Ru adatoms on faces of Au", "what_changes": "the face", "about": "These values are gathered from the members' own records, and the series may have further members that aren't given here. A pair of members is compared in the methods that have both. The methods disagree on it if two put it in opposite orders, each by more than any stated margin, and it's otherwise too close to tell if one is within that margin. Signs are counted likewise. A percentage is null where the mean size is within the margin. Agreement between methods doesn't show that they're right.", "quantities": [{"quantity": "barrier for hopping, in the easiest direction, in eV", "methods_and_checks": ["Plane-wave PAW in the DFT code. Sites and paths were searched on a learned potential that was corrected to each member's first method, and were converged in every semilocal one, while any hybrid's values are single points. A barrier for hopping is the highest saddle on the lowest route that was found from the adatom's lowest site to a copy of it, less that site's energy. On flat faces, mostly of metals, r²SCAN+rVV10's barriers have a median error of 26% against 87 measurements, which misses our mark of 20%."], "members": [{"member": "Au(100)", "note": "Its own record lists a doubt, and the adatom is only metastable on the surface. A rearranged structure has an adsorption energy of -4.48 eV in r²SCAN+rVV10.", "r²SCAN+rVV10": 1.147, "PBEsol": 1.395, "RPBE": 1.145}, {"member": "Au(111)", "r²SCAN+rVV10": 0.086, "PBEsol": 0.099, "RPBE": 0.073}], "agreement": {"margin": 0.02, "all methods": {"on_each_member's_sign": {"agree": 2, "disagree": 0}, "on_each_pair's_order": {"agree": 1, "disagree": 0}}, "PBEsol against r²SCAN+rVV10": {"on_each_member's_sign": {"agree": 2, "disagree": 0}, "on_each_pair's_order": {"agree": 1, "disagree": 0}, "mean_difference": 0.131, "mean_absolute_difference_as_percent_of_the_mean_size": 21.2, "mean_absolute_difference_in_changes_between_members_as_percent_of_their_mean_size": 22.1}, "RPBE against r²SCAN+rVV10": {"on_each_member's_sign": {"agree": 2, "disagree": 0}, "on_each_pair's_order": {"agree": 1, "disagree": 0}, "mean_difference": -0.0075, "mean_absolute_difference_as_percent_of_the_mean_size": 1.2, "mean_absolute_difference_in_changes_between_members_as_percent_of_their_mean_size": 1.0}}}, {"quantity": "adsorption energy, in eV", "methods_and_checks": ["Plane-wave PAW in the DFT code. Sites and paths were searched on a learned potential that was corrected to each member's first method, and were converged in every semilocal one, while any hybrid's values are single points. An adsorption energy is from the clean slab and the free atom, and is negative where the atom binds. Against 26 measured adsorption energies of metal atoms, nearly all on metals, r²SCAN+rVV10's median error is 26% (0.53 eV; always guessing the measured median gives 15%), and it binds too strongly in 21. That misses our mark of 10%."], "members": [{"member": "Au(100)", "note": "Its own record lists a doubt, and the adatom is only metastable on the surface. A rearranged structure has an adsorption energy of -4.48 eV in r²SCAN+rVV10.", "r²SCAN+rVV10": -4.018, "PBEsol": -4.602, "RPBE": -3.262}, {"member": "Au(111)", "r²SCAN+rVV10": -3.263, "PBEsol": -3.746, "RPBE": -2.561}], "agreement": {"margin": 0.02, "all methods": {"on_each_member's_sign": {"agree": 2, "disagree": 0}, "on_each_pair's_order": {"agree": 1, "disagree": 0}}, "PBEsol against r²SCAN+rVV10": {"on_each_member's_sign": {"agree": 2, "disagree": 0}, "on_each_pair's_order": {"agree": 1, "disagree": 0}, "mean_difference": -0.534, "mean_absolute_difference_as_percent_of_the_mean_size": 14.7, "mean_absolute_difference_in_changes_between_members_as_percent_of_their_mean_size": 13.4}, "RPBE against r²SCAN+rVV10": {"on_each_member's_sign": {"agree": 2, "disagree": 0}, "on_each_pair's_order": {"agree": 1, "disagree": 0}, "mean_difference": 0.729, "mean_absolute_difference_as_percent_of_the_mean_size": 20.0, "mean_absolute_difference_in_changes_between_members_as_percent_of_their_mean_size": 7.2}}}]}